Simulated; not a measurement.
{"formula": "ZrO2", "space_group": "P4_2/nmc", "property": "point defect", "of": {"defect": "interstitial Cl"}, "method": {"name": "HSE06 supercell at one k-point, with the atoms relaxed from where r²SCAN left them after a search in PBEsol, and corrected for its size", "program": "VASP 6.6.1, with our DFT code for the band gap and the permittivities, and pydefect 0.10.1 for the correction", "known_error": "This sort of defect wasn't checked systematically, but donors' levels deeper than 0.1 eV were 0.3 eV from measured ones on average, and anion vacancies' 0.5 eV; those tests had no relaxation in the hybrid. This method failed a later check on impurities of many sorts, though it would have passed without the cases in Ge. It missed 11 of 52 measured levels, and we allowed at most a fifth. With each missed one put at a band edge, it was off by 17% of the gap on average, and a guess of mid-gap by 24%. That leaves out 54 more, which it hadn't settled or hadn't been run for. Of the 33 in hosts other than Ge it missed 2, and was off by 9%, against that guess's 24%."}, "notes": ["Charges from +7 to −1 were calculated, in a supercell of 60 atoms whose images lie 9.6 Å apart. There, at one mean-value k-point, away from Γ, VASP relaxed 30 defect structures with PBEsol, and then, with r²SCAN, the best at each charge that the defect held. A relaxation stops, often at its first step in the second functional, once it is predicted to gain under 4 meV more in the first or 8 meV in the second, and that gain is counted. One that runs out of steps may have up to 50 meV left. The size correction (after Kumagai and Oba) uses a static permittivity of 18 to 75 by axis.", "Each charge's spin was chosen at a k-point that splits degenerate levels, and in PBEsol unless another came close there, so a higher one may be the true one. Only its likeliest places were calculated, so a lower one may have been missed. Only the nearest neighbours are listed, so longer bonds may be left out.", "The remaining notes are on the crystal's structure and ground state.", "The gap in r²SCAN is typically 20 to 30% too narrow, by our tests."], "values": {"stable_charges": null, "transition_levels": null}, "structure": {"origin_choice": 2, "cell": {"a": 3.601, "c": 5.228}, "sites": [["Zr", "2a", 0.75, 0.25, 0.75], ["O", "4d", 0.25, 0.25, 0.0532]], "relaxed_in": "r²SCAN", "starting_structure": "a calculated one from the Materials Project"}, "ground_state": {"method": "r²SCAN", "program": "our DFT code", "energy_above_hull_meV_per_atom": 27, "magnetic_order": "none"}, "notes_on_the_results": {"notes": ["The defect's levels aren't settled, since at a charge of +5 and +4 the whole cell rearranged. Started from the same rearrangement, the perfect supercell gains nothing that matters in PBEsol, so the rearrangement is the defect's own, and reaches too far for this cell. The study goes on without counting those runs of the defect, so none of the numbers below is settled.", "VASP then relaxed the perfect cell and eleven of the defect's structures in HSE06, on the same lattice. The perfect cell's atoms hardly moved. The valence-band top is the perfect cell's highest level, moved by r²SCAN's step from its k-point to the true top. The gap of 5.72 eV is HSE06's by our DFT code on r²SCAN's structure, plus the 0.01 eV by which relaxing widened it at the cell's k-point.", "As the Fermi level rises through the gap, the defect's charge goes from +7 to +3, then +1, then −1. (+7/+3) lies 1.23 eV above the valence-band top and 4.49 eV below the conduction-band bottom. It takes more than one electron at once (negative U), and there the charge +6 lies 0.61 eV higher, +5 lies 0.52 eV higher and +4 lies 1.15 eV higher. (+3/+1) lies 1.27 eV above the valence-band top and 4.44 eV below the conduction-band bottom. It takes more than one electron at once (negative U), and there the charge +2 lies 0.79 eV higher. (+1/−1) lies 2.53 eV above the valence-band top and 3.19 eV below the conduction-band bottom. It takes more than one electron at once (negative U), and there the charge 0 lies 0.31 eV higher.", "Counting from the valence-band top, the study from r²SCAN's energies, in HSE06's gap of 5.71 eV on r²SCAN's structure, has (+7/+1) at 1.20 eV; (+1/−1) at 2.48 eV.", "At a charge of −1, it has 8 O at 2.47 to 2.51 Å and 6 Zr at 2.59 to 2.77 Å. At a charge of +1, it has 2 O at 1.78 Å. At a charge of +3, it has 1 O at 1.63 Å, and 2 O atoms have moved 0.7 to 0.9 Å off their sites. At a charge of +7, it has 4 O at 1.54 to 1.78 Å, and 2 O atoms have moved 1.2 to 1.4 Å off their sites.", "The defect's own relaxation in HSE06 gained 0.10 eV at +7, 0.29 eV at +6, 0.07 eV at +5, 0.16 eV at +4, 0.10 eV at +3, 0.07 eV at +2, 0.03 eV at +1, 0.02 eV at 0 and 0.01 eV at −1.", "At a charge of 0 the defect can capture an electron from the conduction-band bottom, which frees 3.50 eV. Its luminescence isn't settled, since its levels aren't, so these numbers are only for information. The atoms then move, by 9.9 amu^½ Å in mass-weighted distance, and give 1.05 eV to phonons, so the emission peaks at 2.44 eV. Of that relaxation, 0.35 eV is the correction for the cell's size, mostly for the ions' polarisation beyond it. The motion and its forces are only those within the cell. By the forces that set off that motion, the phonons' mean energy is 72 meV, and so the Huang–Rhys factor is 15. That makes the band 0.65 eV wide at half its height in the cold, and 0.69 eV at 300 K. The two states' parabolas cross 1.4 eV up, which is the classical barrier to capture without light. Any error in HSE06's gap passes into these energies. This capture is at the level (0/−1), 2.22 eV above the valence-band top and 3.50 eV below the conduction-band bottom. That isn't among the levels above, since the state at a charge of 0 misses being stable by 0.31 eV where it comes nearest. In that state, with one unpaired electron and 63% of the atoms' spin on one O, it has 3 O at 2.11 to 2.52 Å and 3 Zr at 2.45 to 2.52 Å, and one O atom has moved 1.1 Å away from it.", "At a charge of +7, +5 and +4 at least one starting structure didn't settle, or rearranged the whole cell, and is left out. At a charge of +7 the correction for the cell's size is 4.1 eV. It takes the charge as a point, and hasn't been tested here at so high a charge, so what rests on that state is less sure than usual.", "These further numbers aren't settled. States at a charge of +5 and +4 aren't counted, since the whole cell rearranged before the hybrid's own relaxation. If they are counted, then by HSE06's own states, at +7, +6, +5, +4, +3, +2, +1, 0 and −1, (+7/+5) lies 1.18 eV above the valence-band top, (+5/+3) lies 1.27 eV above the valence-band top and the uncounted state at a charge of +4 misses being stable by 0.77 eV.", "No functional gave this defect settled charges or levels, so there are none to compare.", "Across a series of dopants between the atoms in this crystal, r²SCAN, HSE06 and DD-RSH-CAM mostly agree on the trend of the levels that all three give as values. Among 11 dopants, 33 pairs of those levels have the same charges and lie at least 5% of the gap apart in some functional, and all three put 28 of these pairs in the same order. That leaves out any level that one of them doesn't settle, on which they may agree less. On whether a dopant can turn positive, negative, both or neither anywhere in the gap, they agree for 10 of the 11 whose stable charges all three give.", "The remaining notes are on the crystal's structure and ground state.", "The crystal lies 27 meV per atom above another structure of this formula, a measured one (COD 2300296) in space group P2_1/c."]}, "run_times": {"this_property": ["Our DFT code, r²SCAN single point (6 atoms, 150 k-points): 6 s on 4 vCPUs (Intel Xeon).", "Our DFT code, HSE06 single point with band energies (6 atoms, 72 k-points, bands at 4 k-points): 11 s on 16 vCPUs (AMD EPYC).", "Our DFT code, r²SCAN single point with band energies (6 atoms, 256 k-points, bands at 4 k-points): 9 s on 4 vCPUs (Intel Xeon).", "Our DFT code, r²SCAN DFPT Γ-point phonons, permittivity and Born charges with their ground state (6 atoms, 150 k-points, further k-points of its own for the field's response): 19 s on 4 vCPUs (AMD EPYC).", "pydefect, finite-size charge corrections, 50 runs: 2 to 4 s each on 4 vCPUs (AMD EPYC), summing to 1.9 min.", "Its runs, timed or not, include those on the perfect crystal, and the semilocal search for the defect's structures."]}}